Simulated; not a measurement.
{"formula": "Sc2PtAg", "space_group": "P4/mmm", "property": "orbital make-up of the electronic states", "method": {"name": "r²SCAN, with Löwdin's projections of the states", "program": "our DFT code", "known_error": "In our tests on 61 crystals, our DFT code and VASP agreed within 0.05 eV on a centre and 1 point on a share nine times in ten, but another choice of orbitals often changes a share by 10 to 60% of itself, and typically moves a centre by 0.1 eV, or by 0.3 for an early metal's d and 0.7 for a metal's p."}, "notes": ["Our DFT code projects the states on free atoms' orbitals, made orthogonal by Löwdin's method, and our own script averages over energy, so counts and shares are approximate.", "A shell's centre is the mean energy of the middle 80% of its filled states, over all its element's atoms, and its marks are the means around their 10% and 90% points. Its count includes its share of the bonds, so a formally empty shell has one too.", "Energies are from the Fermi level, and states are counted down to −12 eV, or −17 for Sc 3d. A shell may have gaps between its marks, so its centre is a mean and needn't be a level. Weight in a distant band can pull a mark far out, and the centre too.", "Densities of states are of both spins, and are converged to about 5%, except beside narrow peaks and in dips. Those at the Fermi level are averaged over about 0.1 eV, so beside a steep edge they take in its tail.", "The rest of the states lies in shells that aren't named, such as most elements' outer s, or in no orbital, as between the atoms. Most metals' empty p shells aren't projected on, so their neighbours' counts and shares take in part of that weight.", "The d shell of Sc is wide enough to take in part of the neighbours' states, so its weight in the filled states and at the Fermi level can be too high.", "These states are calculated without spin–orbit coupling, which would split Pt 5d."], "caution": "The crystal's structure or ground state is in some doubt; see the notes after the results.", "values": {"filled_shells": {"Sc 3d": {"electrons_per_atom": 1.8, "centre_eV": -2.43, "lower_mark_eV": -5.3, "upper_mark_eV": -0.2}, "Pt 5d": {"electrons_per_atom": 9.0, "centre_eV": -3.88, "lower_mark_eV": -5.0, "upper_mark_eV": -2.5}, "Ag 4d": {"electrons_per_atom": 9.7, "centre_eV": -5.3, "lower_mark_eV": -5.8, "upper_mark_eV": -4.4}}, "states_at_the_fermi_level_per_eV_per_atom": 0.65, "mean_states_per_eV_per_atom_in_ranges_from_the_fermi_level": {"−1.5 to 0 eV": 0.5, "−0.3 to 0 eV": 0.67, "0 to 0.3 eV": 0.68, "0 to 1.5 eV": 1.11}, "shares_at_the_fermi_level_percent": {"Sc 3d": 58, "Pt 5d": 9, "Ag 4d": 3, "the rest": 31}, "states_at_the_fermi_level_per_eV_per_atom_of_its_element": {"Sc 3d": 0.75, "Pt 5d": 0.22, "Ag 4d": 0.077}}, "structure": {"cell": {"a": 3.337, "c": 6.749}, "sites": [["Sc", "2g", 0, 0, 0.2351], ["Pt", "1c", 0.5, 0.5, 0], ["Ag", "1d", 0.5, 0.5, 0.5]], "relaxed_in": "r²SCAN", "starting_structure": "a calculated one from the Alexandria database"}, "ground_state": {"method": "r²SCAN", "program": "our DFT code", "energy_above_hull_meV_per_atom": 28, "magnetic_order": "none"}, "notes_on_the_results": {"notes": ["Within 1.5 eV of the Fermi level the density of states, per eV and atom and averaged over about 0.1 eV, is highest (1.69) at +1.35 eV. Within 1.5 eV of the Fermi level it is lowest (0.29) at the lower end of that range.", "The remaining notes are on the crystal's structure and ground state.", "Another structure of this formula, one from the Materials Project in space group Fm-3m, lies 12 meV per atom below the crystal."]}, "run_times": {"this_property": ["Our DFT code, r²SCAN single point with density of states (4 atoms, 726 k-points, 4,000-point k-mesh for the density of states): 27 s on 4 vCPUs (AMD EPYC)."]}}